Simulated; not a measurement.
{"material": "amorphous SiO₂/largely crystalline HfO₂ with an oxide layer of 75% Sr and 25% B", "family": "dipole layers between amorphous silica and largely crystalline hafnia", "design": {"dopant": "B", "codopant": "Sr", "share": 75}, "added_cations_1e14_per_cm2": {"B": 1.81, "Sr": 5.44}, "method": "Learned potentials made this structure. NEP89 quenched the two films, and PET-MAD relaxed them, and then, with every mass set to 25 u, melted the middle of the stack at 5000 K, held it at 3200 K for 4.5 ps, cooled it to 1400 K in 9 ps and then to 100 K, and relaxed it. r²SCAN at 500 eV (PAW, Γ point, dipole correction) then relaxed it for up to 12 steps, towards 0.12 eV/Å. Atoms tagged 0 stayed where the potentials put them, and those tagged 2 moved as one body. The undoped stacks' and crystalline oxides' values were calculated beforehand in the DFT code, with the same PAW files. A threshold shift is the vacuum step of a blank, which is the same stack with a layer of HfO₂, less this stack's.", "check_against_measurements": "This method missed its check: for six elements, differences between mean shifts were 0.32 V off, where 0.25 was allowed and predicting no change gives 0.44. That supports a large change's direction, and not its size. The other quantities are unchecked. No measured shift was compared for B. Measured with Sr alone, in other stacks: the most negative of five caps of unknown dose (Kirsch et al., Applied Physics Letters, 2008), whose shifts were 0.25 to 0.6 V in size (Sivasubramani et al., VLSI Symposium 2007).", "limits": "There is no silicon channel, gate metal or fixed charge, and the layer was put at the interface by hand. The potentials have no explicit long-range electrostatics. PET-MAD's energies favour large dipoles more than r²SCAN's do, so it probably exaggerates differences between layers. The slab's free faces can set its gap. The melt's height is fixed by an assumed volume for each oxide, which the added thickness mostly repeats.", "note": "This is one small glass. Its step scatters from glass to glass by 0.6 to 1.2 V, depending on the layer, so only the mean of many is a prediction. A state's shares are as the DFT code divides it among the atoms, and another division would give other shares.", "zero_of_the_shifts": "The blank only adds HfO₂ to HfO₂, which should shift nothing, yet its vacuum step lies 0.26 ± 0.05 V from that of the stack with no layer, for an unknown cause. So the zero of these shifts is unsure by about that much, and those from the blank were mostly more negative than the measured ones.", "threshold_shift_of_all_cells_V": {"mean": -0.932, "standard_error": 0.089, "cells": 127, "mean_from_the_stack_with_no_layer": -0.661}, "r2SCAN": {"vacuum_step_hafnia_less_silica_eV": -1.248, "slab_gap_eV": 3.693, "highest_filled_state_shares": {"O": 0.92, "Si": 0.01, "Hf": 0.0, "B": 0.03, "Sr": 0.03}, "lowest_empty_state_shares": {"O": 0.47, "Si": 0.01, "Hf": 0.49, "B": 0.0, "Sr": 0.02}, "threshold_shift_V": -0.271, "largest_force_left_eV_per_angstrom": 0.046, "dopants": {"B": {"effective_coordination_number": 2.41, "oxygen_bond_angstrom": 1.309, "share_of_its_oxygens_on_Si": 0.4, "share_of_its_oxygens_on_Hf": 0.0}, "Sr": {"effective_coordination_number": 5.66, "oxygen_bond_angstrom": 2.542, "share_of_its_oxygens_on_Si": 0.69, "share_of_its_oxygens_on_Hf": 0.34}}, "Si_O_Si_bridges": 42, "oxygens_on_one_Si": 12, "O_O_bonds": 0}, "structure_from_the_learned_potentials": {"cell_angstrom": [10.5, 10.5, 29.0], "elements": "O Si O Si O O O Si O O Si Si O O Si Si O Si O Si O O O O O O Si O O Si Si O Si O O O O O O O O O Si O Si Si Si Si O O O O O O O O Si Si O O O O Si Si O O Si O O O O Si O O Hf O Hf O O O O O O O Hf Hf O Hf O O O O O O O O O O O Hf O Hf O O O Hf Hf O Hf O Hf O O O O Hf O O O O O Hf Hf Hf O Hf O Hf O O O O O Hf Hf O Hf Hf Hf O Hf O Hf O O B O B Sr Sr O O O O O Sr Sr O Sr Sr O", "tags": "10011010111001110001011000111001110010000001100101111000100010110011111012112111111111122212211122222221211122212221212122211111222121122221112211111111111111111", "positions_angstrom": [[6.218, 2.416, 12.514], [8.084, 5.656, 6.64], [2.458, 1.23, 7.837], [1.976, 2.043, 13.478], [4.152, 6.443, 10.034], [4.621, 7.228, 5.545], [2.194, 2.706, 9.945], [8.967, 0.831, 7.225], [3.332, 8.545, 11.664], [6.243, 10.366, 12.021], [3.875, 4.504, 12.929], [7.81, 8.662, 6.842], [7.625, 8.585, 8.475], [6.479, 8.282, 10.865], [3.209, 7.014, 11.253], [6.846, 9.387, 9.659], [8.011, 5.58, 8.269], [2.859, 3.557, 5.807], [8.404, 7.239, 6.313], [6.691, 8.834, 12.393], [5.014, 1.647, 7.283], [8.638, 5.802, 10.786], [5.661, 8.556, 13.687], [6.356, 9.006, 6.21], [0.539, 3.223, 8.005], [4.599, 8.04, 8.009], [5.816, 3.184, 11.07], [8.468, 1.248, 12.752], [4.059, 0.039, 18.306], [5.016, 5.669, 5.959], [3.93, 6.607, 8.435], [8.044, 10.362, 10.148], [1.21, 7.399, 9.233], [3.311, 5.998, 12.531], [9.648, 1.973, 6.276], [4.716, 5.544, 7.537], [10.411, 0.017, 11.154], [10.43, 6.488, 8.993], [6.643, 5.344, 5.875], [5.637, 10.237, 8.798], [2.336, 6.854, 8.193], [2.965, 3.714, 7.419], [6.07, 1.26, 8.43], [6.805, 4.398, 10.818], [5.499, 9.784, 14.849], [10.417, 3.417, 6.486], [4.815, 8.59, 6.479], [9.36, 8.777, 14.317], [9.85, 0.458, 8.519], [9.243, 8.21, 10.11], [8.73, 9.053, 15.829], [2.54, 3.553, 13.19], [1.665, 6.805, 10.712], [3.967, 4.629, 5.212], [7.546, 1.38, 7.783], [0.984, 8.976, 9.084], [6.902, 1.023, 12.883], [3.644, 0.997, 6.694], [3.87, 9.921, 6.264], [9.304, 4.615, 6.255], [4.422, 3.837, 11.532], [1.226, 3.705, 5.504], [8.899, 6.654, 9.45], [9.989, 0.764, 12.549], [8.76, 9.914, 6.437], [3.258, 1.998, 5.448], [9.671, 9.82, 9.778], [6.536, 0.546, 14.443], [5.784, 2.153, 9.798], [8.129, 8.668, 13.146], [10.162, 10.242, 13.844], [2.073, 2.758, 8.371], [8.466, 5.195, 19.811], [3.229, 9.125, 21.966], [8.615, 3.589, 18.298], [6.742, 7.259, 17.902], [1.476, 8.011, 22.251], [1.462, 7.759, 20.114], [1.545, 10.444, 19.71], [2.768, 2.317, 18.069], [9.791, 10.183, 18.4], [8.498, 7.76, 19.937], [4.73, 2.512, 19.982], [1.753, 10.176, 16.767], [3.164, 1.188, 19.721], [3.213, 6.441, 19.618], [5.035, 7.851, 20.039], [10.227, 0.098, 23.354], [8.476, 4.195, 23.78], [4.974, 4.195, 23.788], [5.678, 8.945, 16.205], [8.478, 1.389, 23.729], [1.479, 9.449, 23.778], [4.928, 5.29, 19.784], [10.356, 7.651, 18.025], [10.009, 4.823, 13.437], [10.226, 9.125, 21.965], [8.475, 9.447, 23.78], [4.976, 6.638, 23.73], [3.228, 5.345, 23.356], [10.224, 1.348, 21.769], [3.229, 0.094, 23.357], [1.474, 6.639, 23.723], [8.661, 2.402, 19.956], [1.472, 1.391, 23.727], [10.27, 1.166, 19.678], [10.185, 6.376, 19.637], [7.926, 5.431, 14.708], [6.727, 0.096, 23.356], [3.229, 3.875, 21.965], [8.475, 2.76, 22.254], [8.334, 2.661, 16.613], [6.723, 3.876, 21.967], [3.228, 1.348, 21.774], [4.977, 9.446, 23.783], [1.426, 3.852, 18.566], [6.721, 6.599, 21.774], [0.022, 2.362, 18.095], [6.724, 9.127, 21.964], [1.47, 2.508, 20.178], [10.226, 6.597, 21.77], [8.475, 8.01, 22.254], [6.725, 5.344, 23.358], [1.41, 8.947, 18.329], [1.477, 5.271, 19.965], [8.451, 8.704, 17.967], [6.958, 9.847, 18.545], [3.251, 1.083, 16.44], [1.479, 4.197, 23.78], [3.228, 6.598, 21.773], [4.98, 1.389, 23.732], [4.031, 10.411, 14.953], [8.478, 6.636, 23.724], [4.777, 3.644, 18.346], [6.743, 6.182, 19.642], [10.228, 3.873, 21.965], [4.976, 8.008, 22.255], [1.478, 2.759, 22.253], [10.228, 5.345, 23.353], [6.646, 4.395, 18.058], [5.278, 8.91, 18.289], [3.187, 7.862, 18.123], [4.976, 2.758, 22.257], [6.725, 1.35, 21.772], [3.152, 4.897, 18.047], [8.188, 4.445, 10.742], [0.044, 7.761, 14.232], [9.011, 5.201, 14.062], [0.618, 4.31, 11.248], [10.032, 1.008, 16.121], [1.935, 1.88, 15.117], [4.873, 4.685, 14.165], [10.246, 4.886, 18.076], [0.397, 2.068, 12.909], [4.83, 2.448, 16.66], [5.999, 6.599, 15.422], [2.118, 9.036, 13.764], [9.009, 3.436, 10.719], [6.552, 3.152, 15.167], [2.568, 0.182, 10.336], [2.585, 0.782, 12.728]]}, "structure_after_r2SCAN": {"cell_angstrom": [10.5, 10.5, 29.0], "elements": "O Si O Si O O O Si O O Si Si O O Si Si O Si O Si O O O O O O Si O O Si Si O Si O O O O O O O O O Si O Si Si Si Si O O O O O O O O Si Si O O O O Si Si O O Si O O O O Si O O Hf O Hf O O O O O O O Hf Hf O Hf O O O O O O O O O O O Hf O Hf O O O Hf Hf O Hf O Hf O O O O Hf O O O O O Hf Hf Hf O Hf O Hf O O O O O Hf Hf O Hf Hf Hf O Hf O Hf O O B O B Sr Sr O O O O O Sr Sr O Sr Sr O", "tags": "10011010111001110001011000111001110010000001100101111000100010110011111012112111111111122212211122222221211122212221212122211111222121122221112211111111111111111", "positions_angstrom": [[6.176, 2.331, 12.409], [8.084, 5.656, 6.64], [2.458, 1.23, 7.837], [1.933, 2.057, 13.311], [4.157, 6.417, 10.023], [4.621, 7.228, 5.545], [2.191, 2.714, 9.94], [8.967, 0.831, 7.225], [3.352, 8.555, 11.582], [6.203, 10.276, 11.837], [3.826, 4.496, 12.842], [7.81, 8.662, 6.842], [7.625, 8.585, 8.475], [6.454, 8.181, 10.713], [3.216, 7.018, 11.22], [6.841, 9.389, 9.63], [8.011, 5.58, 8.269], [2.859, 3.557, 5.807], [8.404, 7.239, 6.313], [6.679, 8.734, 12.215], [5.014, 1.647, 7.283], [8.66, 5.772, 10.78], [5.662, 8.421, 13.474], [6.356, 9.006, 6.21], [0.539, 3.223, 8.005], [4.599, 8.04, 8.009], [5.796, 3.193, 11.025], [8.444, 1.186, 12.594], [4.059, -0.053, 17.938], [5.016, 5.669, 5.959], [3.93, 6.607, 8.435], [8.062, 10.328, 10.128], [1.21, 7.398, 9.228], [3.329, 6.027, 12.511], [9.648, 1.973, 6.276], [4.716, 5.544, 7.537], [10.456, -0.003, 11.052], [10.43, 6.488, 8.993], [6.643, 5.344, 5.875], [5.637, 10.237, 8.798], [2.336, 6.854, 8.193], [2.965, 3.714, 7.419], [6.07, 1.26, 8.43], [6.79, 4.415, 10.842], [5.495, 9.676, 14.586], [10.417, 3.417, 6.486], [4.815, 8.59, 6.479], [9.345, 8.674, 14.067], [9.85, 0.458, 8.519], [9.246, 8.187, 10.093], [8.685, 8.943, 15.552], [2.465, 3.581, 13.038], [1.667, 6.806, 10.702], [3.967, 4.629, 5.212], [7.546, 1.38, 7.783], [0.984, 8.976, 9.084], [6.886, 0.929, 12.698], [3.644, 0.997, 6.694], [3.87, 9.921, 6.264], [9.304, 4.615, 6.255], [4.399, 3.841, 11.459], [1.226, 3.705, 5.504], [8.898, 6.638, 9.45], [9.973, 0.733, 12.41], [8.76, 9.914, 6.437], [3.258, 1.998, 5.448], [9.694, 9.782, 9.728], [6.568, 0.403, 14.242], [5.78, 2.174, 9.759], [8.131, 8.585, 12.911], [10.144, 10.147, 13.645], [2.073, 2.758, 8.371], [8.488, 5.099, 19.415], [3.255, 9.016, 21.556], [8.647, 3.504, 17.915], [6.766, 7.191, 17.561], [1.502, 7.901, 21.841], [1.486, 7.656, 19.708], [1.57, 10.361, 19.28], [2.808, 2.246, 17.688], [9.807, 10.109, 18.022], [8.532, 7.658, 19.571], [4.763, 2.413, 19.581], [1.792, 10.013, 16.327], [3.173, 1.119, 19.336], [3.242, 6.336, 19.208], [5.039, 7.726, 19.667], [10.253, -0.012, 22.944], [8.502, 4.086, 23.37], [5.0, 4.085, 23.378], [5.624, 8.84, 15.935], [8.504, 1.28, 23.319], [1.505, 9.34, 23.368], [4.953, 5.173, 19.389], [10.365, 7.568, 17.64], [10.164, 4.732, 13.46], [10.252, 9.016, 21.555], [8.501, 9.338, 23.37], [5.002, 6.528, 23.32], [3.254, 5.236, 22.946], [10.25, 1.238, 21.36], [3.255, -0.015, 22.947], [1.5, 6.53, 23.313], [8.69, 2.312, 19.561], [1.498, 1.281, 23.317], [10.306, 1.089, 19.283], [10.211, 6.277, 19.231], [7.991, 5.347, 14.566], [6.753, -0.014, 22.946], [3.255, 3.766, 21.555], [8.501, 2.65, 21.844], [8.373, 2.538, 16.264], [6.749, 3.767, 21.557], [3.254, 1.239, 21.364], [5.003, 9.337, 23.374], [1.454, 3.783, 18.13], [6.747, 6.49, 21.364], [0.059, 2.286, 17.713], [6.75, 9.017, 21.554], [1.499, 2.432, 19.771], [10.252, 6.488, 21.36], [8.501, 7.901, 21.844], [6.751, 5.235, 22.948], [1.433, 8.846, 17.929], [1.504, 5.172, 19.548], [8.464, 8.63, 17.642], [6.972, 9.776, 18.235], [3.304, 0.985, 16.112], [1.505, 4.088, 23.37], [3.254, 6.489, 21.363], [5.006, 1.28, 23.322], [4.048, 10.336, 14.606], [8.504, 6.527, 23.314], [4.804, 3.547, 17.953], [6.759, 6.07, 19.262], [10.254, 3.764, 21.555], [5.002, 7.899, 21.845], [1.504, 2.65, 21.843], [10.254, 5.236, 22.943], [6.667, 4.321, 17.632], [5.304, 8.845, 17.971], [3.209, 7.755, 17.728], [5.002, 2.649, 21.847], [6.751, 1.241, 21.362], [3.191, 4.815, 17.632], [8.175, 4.426, 10.755], [0.02, 7.654, 13.984], [9.129, 5.119, 14.017], [0.581, 4.335, 11.172], [10.062, 0.94, 15.793], [1.937, 1.884, 14.939], [4.833, 4.607, 14.075], [10.263, 4.81, 17.668], [0.337, 2.043, 12.821], [4.902, 2.292, 16.32], [6.014, 6.483, 15.211], [2.055, 8.993, 13.65], [8.969, 3.396, 10.749], [6.612, 3.097, 14.88], [2.608, 0.154, 10.259], [2.552, 0.808, 12.562]]}, "run_times": ["melt and quench of 2 cells with the learned potential PET-MAD, 64 runs (161 atoms): 2,542 to 6,473 s each on 4 vCPUs (AMD EPYC, Intel Xeon).", "r²SCAN relaxation, 127 runs (161 atoms): 115 to 875 s each on 16 vCPUs (AMD EPYC, Intel Xeon).", "HSE06 single point, 4 runs (161 atoms): 391 to 465 s each on 16 vCPUs (AMD EPYC)."]}